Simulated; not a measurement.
{"series": "Exchange of Br in GaBr3 with a co-reactant, in the gas", "what_changes": "the co-reactant", "about": "These values are gathered from the members' own records, and the series may have further members that aren't given here. A pair of members is compared in the methods that have both. The methods disagree on it if two put it in opposite orders, each by more than any stated margin, and it's otherwise too close to tell if one is within that margin. Signs are counted likewise. A percentage is null where the mean size is within the margin. Agreement between methods doesn't show that they're right.", "quantities": [{"quantity": "the reaction's enthalpy at 298 K, in kJ/mol", "methods_and_checks": ["Single points, in Gaussian bases, on PBE0-D3(BJ) structures, with shared vibrational and spin–orbit terms. CCSD(T) is in a triple-zeta basis, with MP2's correction to quadruple zeta. A member may never have been made. The check that follows covers only the members that are marked as within it. On 30 measured exchange enthalpies (nearly all the mean, per ligand, of replacing all of a centre's halides, methyls or hydrides with HF or water), ωB97M-V is off by a mean of 5 kJ/mol (11%), and passes the marks that were set beforehand."], "members": [{"member": "HF, which leaves F on the centre and gives H–Br", "note": "It's within the check.", "ωB97M-V": 39.8, "PBE0-D3(BJ)": 47.7, "r²SCAN-D4": 37.3, "ωB97M(2)": 41.6, "CCSD(T)": 44.6}, {"member": "NH3, which leaves NH2 on the centre and gives H–Br", "ωB97M-V": 68.7, "PBE0-D3(BJ)": 74.1, "r²SCAN-D4": 71.6, "ωB97M(2)": 69.8, "CCSD(T)": 66.8}, {"member": "H2O, which leaves OH on the centre and gives H–Br", "ωB97M-V": 61.0, "PBE0-D3(BJ)": 67.0, "r²SCAN-D4": 59.3, "ωB97M(2)": 60.6, "CCSD(T)": 60.1}, {"member": "H2S, which leaves SH on the centre and gives H–Br", "ωB97M-V": 28.2, "PBE0-D3(BJ)": 26.9, "r²SCAN-D4": 26.9, "ωB97M(2)": 29.2, "CCSD(T)": 27.6}], "agreement": {"margin": 4.0, "all methods": {"on_each_member's_sign": {"agree": 4, "disagree": 0}, "on_each_pair's_order": {"agree": 6, "disagree": 0}}, "PBE0-D3(BJ) against ωB97M-V": {"on_each_member's_sign": {"agree": 4, "disagree": 0}, "on_each_pair's_order": {"agree": 6, "disagree": 0}, "mean_difference": 4.5, "mean_absolute_difference_as_percent_of_the_mean_size": 10.4, "mean_absolute_difference_in_changes_between_members_as_percent_of_their_mean_size": 19.8}, "r²SCAN-D4 against ωB97M-V": {"on_each_member's_sign": {"agree": 4, "disagree": 0}, "on_each_pair's_order": {"agree": 6, "disagree": 0}, "mean_difference": -0.65, "mean_absolute_difference_as_percent_of_the_mean_size": 4.2, "mean_absolute_difference_in_changes_between_members_as_percent_of_their_mean_size": 11.6}, "ωB97M(2) against ωB97M-V": {"on_each_member's_sign": {"agree": 4, "disagree": 0}, "on_each_pair's_order": {"agree": 6, "disagree": 0}, "mean_difference": 0.875, "mean_absolute_difference_as_percent_of_the_mean_size": 2.2, "mean_absolute_difference_in_changes_between_members_as_percent_of_their_mean_size": 4.7}, "CCSD(T) against ωB97M-V": {"on_each_member's_sign": {"agree": 4, "disagree": 0}, "on_each_pair's_order": {"agree": 6, "disagree": 0}, "mean_difference": 0.35, "mean_absolute_difference_as_percent_of_the_mean_size": 4.1, "mean_absolute_difference_in_changes_between_members_as_percent_of_their_mean_size": 14.3}}}, {"quantity": "the saddle point's enthalpy over the separate reactants at 298 K, in kJ/mol", "methods_and_checks": ["Single points, in Gaussian bases, on PBE0-D3(BJ) structures, with shared vibrational and spin–orbit terms. CCSD(T) is in a triple-zeta basis, with MP2's correction to quadruple zeta. A member may never have been made. The check that follows covers only the members that are marked as within it. A check on 9 measured activation energies (of β-hydride elimination from alkyls of B, Al and Ga, and of the decay of SiH4, Si2H6 and GeH4) missed its marks, as only 5 gave a saddle in PBE0. With ωB97M-V added for such saddles, 9 of the same cases give one, and ωB97M-V is off by a mean of 10 kJ/mol (6.3%), and most on Si2H6, whose saddle lies under its products. Its changes between like molecules are 83% off, and too few are clear for a verdict. Any complex of the two reactants isn't calculated here. Where a Lewis acid meets a base such as NH3 or H2O, the barrier from their complex can be higher by 100 kJ/mol or more."], "members": [{"member": "HF, which leaves F on the centre and gives H–Br", "note": "In enthalpy the saddle lies below the separate products, so parting those takes more than this barrier.", "ωB97M-V": 20.3, "PBE0-D3(BJ)": 19.4, "r²SCAN-D4": 4.8, "ωB97M(2)": 22.9, "CCSD(T)": 26.2}, {"member": "NH3, which leaves NH2 on the centre and gives H–Br", "note": "PBE0-D3(BJ) gave no saddle here that could be followed down to both sides, so for this barrier the structures and vibrations of the saddle and the reactants are ωB97M-V's. In enthalpy the saddle lies below the separate products, so parting those takes more than this barrier.", "ωB97M-V": 50.7, "PBE0-D3(BJ)": 46.7, "r²SCAN-D4": 43.3, "ωB97M(2)": 52.3, "CCSD(T)": 48.6}, {"member": "H2O, which leaves OH on the centre and gives H–Br", "note": "PBE0-D3(BJ) gave no saddle here that could be followed down to both sides, so for this barrier the structures and vibrations of the saddle and the reactants are ωB97M-V's. In enthalpy the saddle lies below the separate products, so parting those takes more than this barrier.", "ωB97M-V": 40.3, "PBE0-D3(BJ)": 37.4, "r²SCAN-D4": 27.4, "ωB97M(2)": 40.9, "CCSD(T)": 40.4}, {"member": "H2S, which leaves SH on the centre and gives H–Br", "note": "In enthalpy the saddle lies below the separate products, so parting those takes more than this barrier.", "ωB97M-V": 26.6, "PBE0-D3(BJ)": 8.2, "r²SCAN-D4": 6.4, "ωB97M(2)": 28.2, "CCSD(T)": 26.0}], "agreement": {"margin": 4.0, "all methods": {"on_each_member's_sign": {"agree": 4, "disagree": 0}, "on_each_pair's_order": {"agree": 5, "disagree": 1}}, "PBE0-D3(BJ) against ωB97M-V": {"on_each_member's_sign": {"agree": 4, "disagree": 0}, "on_each_pair's_order": {"agree": 5, "disagree": 1}, "mean_difference": -6.55, "mean_absolute_difference_as_percent_of_the_mean_size": 19.0, "mean_absolute_difference_in_changes_between_members_as_percent_of_their_mean_size": 51.1}, "r²SCAN-D4 against ωB97M-V": {"on_each_member's_sign": {"agree": 4, "disagree": 0}, "on_each_pair's_order": {"agree": 5, "disagree": 0, "too_close_to_tell": 1}, "mean_difference": -14.0, "mean_absolute_difference_as_percent_of_the_mean_size": 40.6, "mean_absolute_difference_in_changes_between_members_as_percent_of_their_mean_size": 39.1}, "ωB97M(2) against ωB97M-V": {"on_each_member's_sign": {"agree": 4, "disagree": 0}, "on_each_pair's_order": {"agree": 6, "disagree": 0}, "mean_difference": 1.6, "mean_absolute_difference_as_percent_of_the_mean_size": 4.6, "mean_absolute_difference_in_changes_between_members_as_percent_of_their_mean_size": 5.7}, "CCSD(T) against ωB97M-V": {"on_each_member's_sign": {"agree": 4, "disagree": 0}, "on_each_pair's_order": {"agree": 5, "disagree": 0, "too_close_to_tell": 1}, "mean_difference": 0.825, "mean_absolute_difference_as_percent_of_the_mean_size": 6.3, "mean_absolute_difference_in_changes_between_members_as_percent_of_their_mean_size": 23.5}}}]}